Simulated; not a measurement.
{"formula": "CaThRh4", "space_group": "F-43m", "property": "Bader charges", "method": {"name": "r²SCAN, with Bader's analysis of the density", "program": "our DFT code", "known_error": "In our tests on over 100 crystals, our DFT code's and VASP's mean charges of an element differed by 0.01 e in the median, and by about 0.3 e at most, in perchlorates, where our DFT code's match a calculation with all the electrons."}, "notes": ["A Bader charge is not an oxidation state: in a salt it's usually smaller, and in an alloy it also counts how the atoms share the space.", "Our own script averages the atoms' charges, and gives any maximum of the density on a bond between two like atoms of a non-metal or metalloid to those atoms.", "Electrons between the atoms, as in an electride, count as an atom's unless the density has a maximum there.", "The values leave out spin–orbit coupling."], "structure": {"cell": {"a": 7.558}, "sites": [["Ca", "4a", 0, 0, 0], ["Th", "4c", 0.25, 0.25, 0.25], ["Rh", "16e", 0.6254, 0.6254, 0.6254]], "relaxed_in": "r²SCAN", "starting_structure": "a calculated one from the Open Quantum Materials Database"}, "values": {"mean_charges_e": {"Ca": 1.31, "Th": 1.65, "Rh": -0.74}, "mean_basin_volumes_Å3": {"Ca": 12.1, "Th": 21.3, "Rh": 18.6}}, "ground_state": {"method": "r²SCAN", "program": "our DFT code", "energy_above_hull_meV_per_atom": 0, "magnetic_order": "none"}, "run_times": {"this_property": ["Our DFT code, r²SCAN single point with Bader charges (6 atoms, 9×9×9 k-mesh): 13 s on 4 vCPUs (Intel Xeon)."]}}